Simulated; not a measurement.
{"formula": "ZnP2", "space_group": "Pna2_1", "property": "lattice thermal conductivity", "of": {"temperature_K": 300}, "method": {"name": "the phonons' Boltzmann equation with three-phonon, four-phonon and isotope scattering, and wave-like tunnelling between branches, on forces from r²SCAN", "program": "The DFT code, phono3py 4.13 and FourPhonon 1.3, with our own scripts for the force constants", "known_error": "In our test of r²SCAN near 300 K on 44 crystals that are bonded in three dimensions, it lay typically 13% above single crystals' measured values and 50% above polycrystals', and one in ten was off by a factor of 2."}, "notes": ["The conductivity is a mean over directions, for the perfect lattice as it is at 0 K, whether or not that survives to this temperature.", "The force constants were fitted to the forces in 118 randomly displaced supercells, with Born charges found by perturbation theory with r²SCAN.", "The strongest bonds set the cubic forces' share, which says little of a loosely held atom.", "The carriers' medians are weighted by the heat that each mode carries, and that of the free path needn't be the product of the other two. These medians follow whichever modes still carry the heat, so more scattering can raise them.", "Branches are counted from the lowest at each wavevector.", "The phonons' mesh has 847 wavevectors, and a listed mode's share of the heat is that of all its equivalent wavevectors together. The modes nearest Γ also stand for the longer waves that the mesh misses, so their shares, and those of the lowest frequencies, depend on the mesh.", "The grains' walls are taken to scatter every phonon. The values by axis within one grain have the bulk crystal's tunnelling.", "An element's sites are numbered in the order in which the structure lists them.", "Wavevectors q are in the reciprocal axes of the conventional cell.", "The remaining notes are on the crystal's structure and ground state.", "The gap in r²SCAN is typically 20 to 30% too narrow, by our tests."], "values": {"conductivity_W_per_m_K": 21, "conductivity_by_axis_W_per_m_K": {"a": 20, "b": 20, "c": 22}, "isotopically_pure_conductivity_W_per_m_K": 21, "conductivity_in_100_nm_grains_W_per_m_K": 5.7, "conductivity_by_axis_within_one_100_nm_grain_W_per_m_K": {"a": 5.7, "b": 5.5, "c": 6.1}, "frequency_below_which_heat_is_carried_in_100_nm_grains_cm-1": {"50%": 73, "90%": 158}, "percent_of_heat_by_the_lowest_three_branches_in_100_nm_grains": 69, "lattice_thermal_diffusivity_mm2_per_s": 11, "isochoric_heat_capacity_MJ_per_m3_K": 1.8, "heat_carriers": {"median_free_path_nm": 440, "median_speed_km_per_s": 3.2, "median_lifetime_ps": 100, "percent_of_heat_capacity_that_carries_half_the_heat": 0.39}, "frequency_below_which_heat_is_carried_cm-1": {"50%": 47, "90%": 88}, "percent_of_heat_by_frequency_cm-1": {"0 to 20": 6, "20 to 40": 34, "40 to 60": 28, "60 to 80": 18, "80 to 100": 8, "100 to 120": 1, "over 120": 5}, "percent_of_heat_by_branch": {"1": 39, "2": 29, "3": 21, "4": 3, "5": 3, "6": 0, "7 to 36": 5}, "modes_that_carry_the_most_heat": [{"branch": 2, "at": "q = (1/7, 0, 0)", "equivalent_wavevectors": 2, "frequency_cm-1": 19, "speed_km_per_s": 3.6, "lifetime_ps": 710, "percent_of_heat": 3.0}, {"branch": 1, "at": "q = (0, 0, 1/11)", "equivalent_wavevectors": 2, "frequency_cm-1": 22, "speed_km_per_s": 3.6, "lifetime_ps": 590, "percent_of_heat": 3.0}, {"branch": 1, "at": "q = (0, 1/11, 0)", "equivalent_wavevectors": 2, "frequency_cm-1": 22, "speed_km_per_s": 3.6, "lifetime_ps": 580, "percent_of_heat": 2.9}, {"branch": 3, "at": "q = (0, 1/11, 0)", "equivalent_wavevectors": 2, "frequency_cm-1": 35, "speed_km_per_s": 5.8, "lifetime_ps": 200, "percent_of_heat": 2.7}, {"branch": 1, "at": "q = (1/7, 1/11, 1/11)", "equivalent_wavevectors": 8, "frequency_cm-1": 32, "speed_km_per_s": 3.1, "lifetime_ps": 240, "percent_of_heat": 2.7}, {"branch": 1, "at": "q = (1/7, 0, 1/11)", "equivalent_wavevectors": 4, "frequency_cm-1": 26, "speed_km_per_s": 3.2, "lifetime_ps": 410, "percent_of_heat": 2.7}, {"branch": 1, "at": "q = (1/7, 0, 0)", "equivalent_wavevectors": 2, "frequency_cm-1": 19, "speed_km_per_s": 3.6, "lifetime_ps": 620, "percent_of_heat": 2.6}, {"branch": 3, "at": "q = (0, 0, 1/11)", "equivalent_wavevectors": 2, "frequency_cm-1": 35, "speed_km_per_s": 5.7, "lifetime_ps": 180, "percent_of_heat": 2.3}], "heat_capacity_weighted_anharmonic_linewidth_percent_of_frequency": 0.79, "cubic_forces_at_classical_thermal_displacements_percent_of_harmonic": 16, "four_phonon_percent_of_heat_carrying_phonons_scattering": 6, "tunnelling_percent_of_conductivity": 0}, "measured": ["Measured on ZnP2 (P41212): thermal conductivity 14 W/(m K) (single crystal, 300 K)."], "structure": {"cell": {"a": 9.228, "b": 5.108, "c": 5.005}, "sites": [["Zn", "4a", 0.1481, 0.0969, 0], ["P", "4a", 0.0034, 0.7414, 0.156], ["P", "4a", 0.132, 0.4306, 0.3354]], "relaxed_in": "r²SCAN", "starting_structure": "a calculated one from the Alexandria database"}, "ground_state": {"method": "r²SCAN", "program": "dft", "energy_above_hull_meV_per_atom": 0, "magnetic_order": "none"}, "notes_on_the_results": {"notes": ["The conductivity would be 6% higher without four-phonon scattering, and 1% lower in the relaxation-time approximation.", "Our own correction for the longest sound waves, which phono3py's mesh samples poorly, gives 17% of the conductivity.", "By the fitted force constants, the lowest optical mode at Γ is 88 cm⁻¹, moving the atoms mostly along c, with 58% of its kinetic energy on Zn and 42% on P (27% on P1 and 16% on P2); and the lowest mode of the waves that double the cell, at q = (1/2, 0, 0), is 61 cm⁻¹, with 52% of its kinetic energy on Zn and 48% on P (28% on P1 and 19% on P2).", "A separate calculation of its harmonic spectrum, by frozen waves, found no imaginary mode at its own wavevectors."]}, "run_times": {"this_property": ["Drawing of randomly displaced supercells: 2 s on 4 vCPUs (AMD EPYC).", "r²SCAN single point, 122 runs: from 7 s (36 atoms, 12 k-points) to 24 s (60 atoms, 2×2×2 k-mesh) on 16 vCPUs, summing to 23 min.", "r²SCAN DFPT permittivity and Born charges with their ground state (12 atoms, 64 k-points, further k-points of its own for the field's response): 34 s on 16 vCPUs (AMD EPYC).", "phono3py and FourPhonon, phonon Boltzmann transport with three-phonon scattering and randomly sampled four-phonon processes, after a fit of force constants to given forces (12 atoms, 847 three-phonon q-points): 4.4 min on 16 vCPUs (Intel Xeon).", "Together these used 7.4 vCPU-hours."]}}